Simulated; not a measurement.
{"formula": "RbMnP3O9", "space_group": "R3", "property": "effective masses", "method": {"name": "r²SCAN+U without spin–orbit coupling or phonons, as the bare bands' conductivity masses, averaged over each edge's carriers at 300 K", "program": "The DFT code and BoltzTraP2 26.3.1"}, "notes": ["A carrier's mass is the harmonic mean over directions.", "The distance to the next band is the least at one k-point, among the states within 0.1 eV of the edge.", "The moments are held in their order, which a real crystal may have lost at 300 K. Another order, even of nearly the same energy, can halve or double a heavy mass.", "Values are capped at 50 mₑ. A heavier mass is only rough, and the interpolation's noise can make it far too light.", "These masses can depend strongly on the U, and with the same U two codes differed by a quarter in one of our tests. Real carriers in such a crystal may hop as small polarons, which are left out.", "The remaining notes are on the crystal's structure and ground state.", "In our tests on oxides of divalent Mn or Ni, the gap in r²SCAN with a U was mostly too narrow, by up to 1.8 eV.", "r²SCAN+U can choose the wrong magnetic order, or give one to a crystal that really has none."], "caution": "Some of these results are doubtful; see the notes after them.", "values": {"electron_mass_mₑ": 0.55, "electron_masses_by_direction_mₑ": {"in the ab plane": 0.56, "along c": 0.53}, "electron_density_of_states_mass_mₑ": 0.55, "effective_density_of_conduction_states_at_300_K_per_cm3": 1e+19, "distance_to_the_next_conduction_band_of_its_spin_eV": 1.11, "hole_mass_mₑ": 29, "hole_masses_by_direction_mₑ": {"in the ab plane": "over 50", "along c": 16}, "hole_density_of_states_mass_mₑ": 17, "effective_density_of_valence_states_at_300_K_per_cm3": 1.7e+21, "distance_to_the_next_valence_band_of_its_spin_eV": 0.0}, "structure": {"cell": {"a": 10.541, "c": 7.136}, "sites": [["Rb", "3a", 0, 0, 0], ["Mn", "3a", 0, 0, 0.4943], ["P", "9b", 0.0993, 0.7573, 0.3574], ["O", "9b", 0.0454, 0.6935, 0.5648], ["O", "9b", 0.0773, 0.8839, 0.3213], ["O", "9b", 0.1932, 0.0865, 0.6697]], "relaxed_in": "r²SCAN+U (U = 1.7 eV on Mn)", "starting_structure": "a calculated one from the Open Quantum Materials Database"}, "ground_state": {"method": "r²SCAN+U", "program": "dft", "energy_above_hull_meV_per_atom": 0, "magnetic_order": "antiferromagnetic"}, "notes_on_the_results": {"notes": ["Holes: 50 mₑ in the ab plane and 16.1 along c, with a harmonic mean of 29.4. Their density-of-states mass, with all bands and valleys, is 16.7 mₑ. At the edge's own wavevector, the next band of its spin lies 0.10 eV lower. Among the states within 0.1 eV of the edge, that vertical distance falls to zero.", "The magnetic cell is twice as large as the crystal's primitive cell. That folds the bands, so the next band can be the same one, brought from another wavevector."], "on_the_method": {"known_error": "We have no test on magnets or on bands as narrow as its holes', whose masses depend strongly on the functional and the U, and whose real carriers often hop as small polarons."}}, "run_times": {"this_property": ["r²SCAN+U single point with band energies, 6 runs (28 atoms, 108 k-points, spin-polarised): from 24 s (bands at 1 k-point) to 3.6 min (bands at 320 k-points) on 16 vCPUs (Intel Xeon), summing to 11 min.", "BoltzTraP2, band interpolation and Boltzmann transport (28 atoms, 6 bands, 194 irreducible k-points): 3 s on 4 vCPUs (AMD EPYC).", "Together these used 2.9 vCPU-hours."]}}